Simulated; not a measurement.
{"formula": "C4H5N3S", "space_group": "P-1", "property": "band gap", "method": {"name": "HSE06, without phonons or spin–orbit coupling, but for the values that name the coupling", "program": "dft", "known_error": "In our tests on crystals of molecules or rare-gas atoms, HSE06's gap was 2 to 4.6 eV narrower than our G₀W₀'s and 3.8 narrower than one measured band gap, though 0.3 above one edge of absorption."}, "notes": ["Coordinates of k are in the reciprocal axes of the conventional cell."], "caution": "The crystal's structure or ground state is in some doubt; see the notes after the results.", "values": {"band_gap_eV": 4.89, "gap_type": "indirect", "valence_top_at": "zone-boundary point k = (0, 0.5, 0)", "conduction_bottom_at": "zone-boundary point k = (0.5, 0.5, 0)", "least_direct_gap_eV": 4.93, "least_direct_gap_at": "zone-boundary point k = (0.5, 0.5, 0)", "band_gap_with_spin_orbit_eV": 4.89}, "structure": {"cell": {"a": 6.462, "b": 6.442, "c": 6.654, "alpha": 80.82, "beta": 80.93, "gamma": 83.18}, "sites": [["C", "2i", 0.0588, 0.1603, 0.1916], ["C", "2i", 0.1883, 0.3194, 0.2481], ["C", "2i", 0.3588, 0.2948, 0.7286], ["C", "2i", 0.4312, 0.015, 0.2544], ["H", "2i", 0.055, 0.1788, 0.0266], ["H", "2i", 0.1002, 0.8329, 0.7267], ["H", "2i", 0.1354, 0.352, 0.4056], ["H", "2i", 0.1777, 0.4672, 0.1431], ["H", "2i", 0.4746, 0.6885, 0.7607], ["N", "2i", 0.3146, 0.4766, 0.7271], ["N", "2i", 0.3828, 0.0914, 0.7319], ["N", "2i", 0.4049, 0.2241, 0.2296], ["S", "2i", 0.1949, 0.9023, 0.2682]], "relaxed_in": "r²SCAN+rVV10", "starting_structure": "a measured one from the Crystallography Open Database"}, "ground_state": {"method": "r²SCAN+rVV10", "program": "dft", "energy_above_hull_meV_per_atom": 209, "band_gap_eV": 3.98, "magnetic_order": "none"}, "notes_on_the_results": {"notes": ["Spin–orbit coupling doesn't change the gap in r²SCAN on this structure, and so is taken not to change HSE06's.", "The remaining notes are on the crystal's structure and ground state.", "Learned potentials relaxed some other structures of this formula and put them higher, and DFT didn't calculate them, so one may still be lower."]}, "run_times": {"this_property": ["HSE06 single point with band energies (26 atoms, 3×3×3 k-mesh, bands at 8 k-points): 15 s on 16 vCPUs (AMD EPYC).", "r²SCAN single point, 2 runs (26 atoms): 6 s (48 k-points) and 11 s (168 k-points) on 16 vCPUs (AMD EPYC).", "r²SCAN single point with band energies, 2 runs (26 atoms, 48 k-points): 9 s (bands at 155 k-points) and 10 s (bands at 61 k-points) on 16 vCPUs (AMD EPYC).", "r²SCAN+SOC single point with band energies (26 atoms, 48 k-points, with a search for the band edges over many further k-points): 13 s on 16 vCPUs (AMD EPYC).", "Together these used 17 vCPU-minutes.", "Of these, the runs added for a study of the band edges with spin–orbit coupling (methods run: r²SCAN, r²SCAN+SOC) used 13 vCPU-minutes.", "A calculation may also rest on runs that weren't added for it."]}}